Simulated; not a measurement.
{"material": "amorphous SiO₂/largely crystalline HfO₂ with an oxide layer of B, at 10.9×10¹⁴ cations/cm²", "family": "thinner and thicker dipole layers between amorphous silica and largely crystalline hafnia", "design": {"dopant": "B", "codopant": null, "share": 50, "cations": 12}, "added_cations_1e14_per_cm2": {"B": 10.88}, "method": "Learned potentials made this structure. NEP89 quenched the two films, and PET-MAD relaxed them, and then, with every mass set to 25 u, melted the middle of the stack at 5000 K, held it at 3200 K for 4.5 ps, cooled it to 1400 K in 9 ps and then to 100 K, and relaxed it. r²SCAN at 500 eV (PAW, Γ point, dipole correction) then relaxed it for up to 12 steps, towards 0.12 eV/Å. Atoms tagged 0 stayed where the potentials put them, and those tagged 2 moved as one body. The undoped stacks' and crystalline oxides' values were calculated beforehand in the DFT code, with the same PAW files. A threshold shift is the vacuum step of a blank, which is the same stack with a layer of HfO₂, less this stack's. The blank's layer has as many cations as this one. What HSE06 adds to the blank is taken from a blank with eight. No cell was tested for whether bonds still join the silica to the hafnia.", "check_against_measurements": "At this dose the method failed its check. With La, Al and Y, mean shifts from the blank were 0.37 V off, where predicting no shift gives 0.29, though the three came out in the measured order. From the stack with no layer, which wasn't the check's zero, they were 0.20 V off. The measured values were interpolated or scaled from other doses, and the other elements and quantities are unchecked at this one. No measured shift was compared for B.", "limits": "There is no silicon channel, gate metal or fixed charge, and the layer was put at the interface by hand. The potentials have no explicit long-range electrostatics. PET-MAD's energies favour large dipoles more than r²SCAN's do, so it probably exaggerates differences between layers. The slab's free faces can set its gap. The melt's height is fixed by an assumed volume for each oxide, which the added thickness mostly repeats.", "note": "This is one small glass. Its step scatters from glass to glass by 0.6 to 1.2 V, depending on the layer, so only the mean of many is a prediction. A state's shares are as the DFT code divides it among the atoms, and another division would give other shares.", "zero_of_the_shifts": "The blank only adds HfO₂ to HfO₂, which should shift nothing, yet its vacuum step lies 0.41 ± 0.05 V from that of the stack with no layer, for an unknown cause. So the zero of these shifts is unsure by about that much, and those from the blank were mostly more negative than the measured ones. This layer's mean shift is negative from the blank and positive from the stack with no layer, so the calculation doesn't show which way it moves a threshold.", "threshold_shift_of_all_cells_V": {"mean": -0.184, "standard_error": 0.105, "cells": 127, "mean_from_the_stack_with_no_layer": 0.22}, "r2SCAN": {"vacuum_step_hafnia_less_silica_eV": -1.788, "slab_gap_eV": 4.535, "highest_filled_state_shares": {"O": 0.95, "Si": 0.0, "Hf": 0.04, "B": 0.01}, "lowest_empty_state_shares": {"O": 0.39, "Si": 0.0, "Hf": 0.6, "B": 0.01}, "threshold_shift_V": 0.552, "largest_force_left_eV_per_angstrom": 0.109, "dopants": {"B": {"effective_coordination_number": 2.98, "oxygen_bond_angstrom": 1.373, "share_of_its_oxygens_on_Si": 0.14, "share_of_its_oxygens_on_Hf": 0.61}}, "Si_O_Si_bridges": 46, "oxygens_on_one_Si": 4, "O_O_bonds": 0}, "structure_from_the_learned_potentials": {"cell_angstrom": [10.5, 10.5, 30.0], "elements": "O Si O O Si Si O O O O O Si O Si O Si O O Si O O O O Si Si O Si O Si O Si O O O Si Si O O Si O O O Si O Si O Si Si Si O O O Si Si O O O Si O O O O O O O Si O O O O O O O O O Hf Hf O O O O O O O O Hf O O O O O O O Hf O O O O O O Hf Hf O O O O Hf O Hf Hf O O O Hf Hf O O O O Hf O O O Hf O Hf O O O Hf Hf Hf O Hf O Hf O Hf Hf Hf Hf O O Hf O O B B O B B O O O B O B O O B O B O O B O O O B B O O B O", "tags": "100000110010011000101101101111001010101110010001001100001110001000001010212211122222122112221212211112211111122111121221112122222222221111221111111111111111111111111111111111", "positions_angstrom": [[8.346, 9.476, 9.707], [5.124, 1.172, 6.3], [5.323, 3.706, 8.638], [8.865, 1.651, 6.003], [7.66, 2.62, 6.522], [10.136, 1.412, 6.973], [8.267, 1.277, 12.672], [3.934, 0.377, 10.448], [8.237, 4.099, 6.27], [4.528, 6.225, 8.644], [0.029, 8.457, 12.243], [8.641, 9.618, 8.13], [7.549, 8.554, 5.278], [4.217, 2.503, 13.187], [3.032, 2.763, 12.137], [0.167, 6.698, 8.664], [8.772, 8.165, 7.428], [3.753, 8.69, 9.105], [2.926, 10.025, 9.498], [9.89, 0.076, 7.852], [1.427, 2.688, 10.057], [5.127, 1.31, 12.625], [0.75, 8.021, 7.868], [9.591, 7.313, 11.601], [1.121, 9.602, 11.865], [2.434, 0.303, 8.164], [7.212, 8.755, 10.627], [8.053, 7.821, 11.644], [2.335, 3.66, 10.995], [3.387, 4.4, 10.065], [5.025, 7.752, 8.689], [9.002, 6.321, 5.46], [6.164, 1.744, 10.328], [10.246, 2.674, 8.002], [9.739, 1.584, 12.029], [6.013, 2.256, 8.835], [0.439, 0.512, 12.331], [3.163, 4.462, 7.241], [10.36, 2.797, 9.604], [1.157, 4.347, 16.655], [6.266, 9.819, 11.383], [3.552, 1.296, 5.92], [1.809, 5.321, 6.938], [7.234, 7.913, 17.806], [9.44, 5.14, 6.488], [1.423, 5.681, 8.492], [2.34, 0.419, 6.554], [10.307, 4.508, 11.77], [8.935, 7.883, 5.82], [7.305, 10.165, 7.406], [1.55, 9.71, 10.306], [10.077, 3.103, 12.564], [4.047, 4.688, 8.633], [1.264, 8.144, 6.319], [5.156, 1.198, 7.938], [0.493, 4.634, 6.218], [6.241, 7.836, 9.736], [5.354, 0.636, 11.19], [9.563, 1.632, 10.409], [9.471, 5.82, 7.966], [0.996, 1.225, 6.148], [10.416, 8.448, 5.415], [1.408, 4.774, 11.724], [2.024, 6.709, 6.072], [6.22, 2.295, 5.81], [6.49, 9.203, 6.357], [7.465, 2.416, 8.126], [5.609, 8.139, 7.213], [10.196, 7.116, 10.115], [2.268, 9.375, 6.032], [9.819, 4.208, 10.226], [5.518, 10.246, 5.623], [4.443, 5.009, 24.672], [9.522, 4.031, 18.773], [6.927, 10.258, 22.904], [8.402, 3.258, 24.291], [8.969, 7.096, 20.828], [5.484, 1.424, 21.063], [0.579, 1.236, 20.93], [1.677, 3.255, 22.905], [4.445, 8.507, 24.668], [6.924, 3.259, 22.908], [9.65, 3.267, 22.704], [4.445, 1.508, 24.669], [8.107, 5.365, 20.869], [5.812, 5.009, 23.198], [4.403, 10.26, 22.711], [5.522, 8.276, 15.117], [2.705, 2.553, 16.982], [1.678, 6.755, 22.907], [2.003, 1.503, 24.719], [9.697, 1.51, 24.657], [5.44, 5.02, 21.131], [0.564, 5.006, 23.19], [3.074, 8.125, 20.165], [7.257, 8.51, 24.72], [2.002, 5.003, 24.72], [7.968, 10.098, 16.282], [6.762, 3.285, 19.872], [5.44, 0.012, 16.047], [4.634, 2.211, 16.654], [0.567, 8.504, 23.188], [4.399, 6.76, 22.713], [0.63, 5.064, 21.046], [5.392, 8.455, 21.118], [6.983, 1.194, 14.725], [6.525, 1.391, 19.14], [1.384, 2.625, 15.049], [4.54, 3.272, 20.552], [0.568, 1.504, 23.187], [7.258, 1.507, 24.718], [5.295, 10.302, 19.03], [10.076, 9.637, 18.755], [9.456, 10.256, 20.548], [8.633, 3.559, 20.44], [2.003, 8.506, 24.719], [1.99, 7.651, 14.305], [6.926, 6.758, 22.909], [1.68, 10.256, 22.902], [4.447, 6.721, 20.634], [5.143, 3.909, 15.845], [4.768, 2.553, 18.623], [9.696, 5.011, 24.664], [0.013, 5.417, 17.8], [9.698, 8.507, 24.66], [8.403, 6.756, 24.292], [4.398, 3.264, 22.714], [9.65, 6.759, 22.703], [7.256, 5.008, 24.722], [3.148, 3.254, 24.298], [8.404, 10.257, 24.289], [5.815, 1.508, 23.197], [9.653, 10.259, 22.703], [3.15, 10.254, 24.295], [9.762, 7.098, 19.011], [9.225, 8.272, 17.337], [10.086, 9.351, 15.772], [1.258, 8.304, 19.317], [3.149, 6.754, 24.298], [5.816, 8.509, 23.197], [4.149, 10.086, 20.548], [1.546, 6.096, 19.119], [2.973, 1.7, 20.674], [1.72, 8.97, 15.698], [8.087, 8.822, 20.695], [4.966, 3.91, 13.491], [2.208, 1.553, 14.836], [5.153, 4.605, 14.673], [1.848, 0.287, 14.926], [9.14, 10.304, 15.561], [1.714, 5.308, 20.263], [9.613, 5.855, 12.331], [5.374, 5.959, 14.679], [1.086, 8.027, 17.341], [6.833, 0.569, 16.03], [6.714, 1.558, 17.106], [4.987, 7.229, 14.377], [5.246, 6.686, 18.706], [3.606, 9.078, 16.263], [2.883, 8.073, 13.361], [3.033, 4.932, 20.502], [1.74, 3.208, 16.255], [8.375, 1.341, 20.058], [9.437, 6.506, 16.553], [6.227, 7.307, 18.228], [0.239, 8.454, 21.085], [2.538, 9.128, 12.545], [2.112, 10.3, 19.732], [1.837, 0.996, 20.404], [8.126, 1.139, 14.022], [9.304, 0.795, 14.678], [3.6, 1.881, 14.591], [4.856, 9.282, 15.791], [4.142, 7.536, 13.327]]}, "structure_after_r2SCAN": {"cell_angstrom": [10.5, 10.5, 30.0], "elements": "O Si O O Si Si O O O O O Si O Si O Si O O Si O O O O Si Si O Si O Si O Si O O O Si Si O O Si O O O Si O Si O Si Si Si O O O Si Si O O O Si O O O O O O O Si O O O O O O O O O Hf Hf O O O O O O O O Hf O O O O O O O Hf O O O O O O Hf Hf O O O O Hf O Hf Hf O O O Hf Hf O O O O Hf O O O Hf O Hf O O O Hf Hf Hf O Hf O Hf O Hf Hf Hf Hf O O Hf O O B B O B B O O O B O B O O B O B O O B O O O B B O O B O", "tags": "100000110010011000101101101111001010101110010001001100001110001000001010212211122222122112221212211112211111122111121221112122222222221111221111111111111111111111111111111111", "positions_angstrom": [[8.341, 9.489, 9.707], [5.124, 1.172, 6.3], [5.323, 3.706, 8.638], [8.865, 1.651, 6.003], [7.66, 2.62, 6.522], [10.136, 1.412, 6.973], [8.305, 1.285, 12.864], [3.954, 0.389, 10.459], [8.237, 4.099, 6.27], [4.528, 6.225, 8.644], [0.038, 8.451, 12.244], [8.641, 9.618, 8.13], [7.549, 8.554, 5.278], [4.121, 2.441, 13.286], [3.007, 2.763, 12.173], [0.167, 6.698, 8.664], [8.772, 8.165, 7.428], [3.753, 8.69, 9.105], [2.94, 10.034, 9.51], [9.89, 0.076, 7.852], [1.408, 2.662, 10.08], [5.123, 1.349, 12.66], [0.75, 8.021, 7.868], [9.589, 7.322, 11.598], [1.139, 9.606, 11.935], [2.434, 0.303, 8.164], [7.207, 8.781, 10.635], [8.054, 7.845, 11.648], [2.327, 3.641, 11.004], [3.377, 4.37, 10.057], [5.025, 7.752, 8.689], [9.002, 6.321, 5.46], [6.167, 1.765, 10.337], [10.246, 2.674, 8.002], [9.731, 1.588, 12.111], [6.013, 2.256, 8.835], [0.449, 0.521, 12.398], [3.163, 4.462, 7.241], [10.339, 2.766, 9.626], [1.104, 4.004, 17.072], [6.288, 9.859, 11.41], [3.552, 1.296, 5.92], [1.809, 5.321, 6.938], [7.236, 7.773, 18.172], [9.44, 5.14, 6.488], [1.423, 5.681, 8.492], [2.34, 0.419, 6.554], [10.298, 4.508, 11.773], [8.935, 7.883, 5.82], [7.305, 10.165, 7.406], [1.599, 9.723, 10.381], [10.078, 3.119, 12.598], [4.047, 4.688, 8.633], [1.264, 8.144, 6.319], [5.156, 1.198, 7.938], [0.493, 4.634, 6.218], [6.228, 7.866, 9.75], [5.359, 0.67, 11.221], [9.539, 1.627, 10.484], [9.471, 5.82, 7.966], [0.996, 1.225, 6.148], [10.416, 8.448, 5.415], [1.399, 4.771, 11.711], [2.024, 6.709, 6.072], [6.22, 2.295, 5.81], [6.49, 9.203, 6.357], [7.465, 2.416, 8.126], [5.609, 8.139, 7.213], [10.183, 7.119, 10.11], [2.268, 9.375, 6.032], [9.804, 4.187, 10.236], [5.518, 10.246, 5.623], [4.406, 4.68, 25.062], [9.45, 3.69, 19.189], [6.89, 9.929, 23.294], [8.365, 2.93, 24.681], [9.025, 6.702, 21.189], [5.426, 1.091, 21.41], [0.53, 0.873, 21.32], [1.64, 2.926, 23.295], [4.408, 8.178, 25.058], [6.887, 2.93, 23.298], [9.613, 2.938, 23.094], [4.408, 1.179, 25.058], [8.094, 5.003, 21.315], [5.775, 4.68, 23.588], [4.366, 9.931, 23.101], [5.385, 8.151, 15.467], [2.655, 2.184, 17.157], [1.64, 6.426, 23.297], [1.966, 1.174, 25.108], [9.66, 1.182, 25.047], [5.388, 4.69, 21.516], [0.527, 4.677, 23.58], [3.057, 7.784, 20.519], [7.22, 8.181, 25.109], [1.965, 4.674, 25.11], [7.857, 9.92, 16.486], [6.697, 2.962, 20.237], [5.365, -0.048, 16.22], [4.598, 2.0, 16.931], [0.53, 8.175, 23.578], [4.362, 6.432, 23.103], [0.594, 4.821, 21.421], [5.354, 8.151, 21.507], [7.028, 1.114, 14.955], [6.461, 1.104, 19.424], [1.33, 2.501, 15.253], [4.484, 2.944, 20.915], [0.53, 1.176, 23.577], [7.221, 1.178, 25.108], [5.277, 9.978, 19.377], [10.001, 9.327, 19.155], [9.379, 9.904, 20.946], [8.552, 3.197, 20.844], [1.966, 8.178, 25.109], [1.895, 7.739, 14.522], [6.889, 6.429, 23.299], [1.643, 9.927, 23.292], [4.434, 6.407, 21.022], [4.983, 3.718, 16.099], [4.702, 2.257, 18.931], [9.659, 4.682, 25.054], [-0.06, 5.062, 18.2], [9.66, 8.178, 25.049], [8.366, 6.428, 24.682], [4.36, 2.935, 23.103], [9.613, 6.43, 23.093], [7.218, 4.679, 25.112], [3.111, 2.925, 24.687], [8.367, 9.928, 24.679], [5.778, 1.179, 23.587], [9.616, 9.93, 23.093], [3.113, 9.926, 24.685], [9.77, 6.787, 19.349], [9.243, 7.969, 17.682], [9.986, 9.084, 16.1], [1.246, 8.011, 19.664], [3.112, 6.425, 24.687], [5.778, 8.18, 23.586], [4.142, 9.778, 20.918], [1.516, 5.769, 19.452], [2.911, 1.403, 21.048], [1.634, 8.9, 16.028], [8.091, 8.397, 21.128], [4.806, 3.843, 13.743], [2.134, 1.414, 14.975], [4.959, 4.479, 14.958], [1.738, 0.158, 15.152], [9.023, 9.992, 15.759], [1.681, 5.012, 20.617], [9.61, 5.863, 12.325], [5.103, 5.844, 15.036], [1.06, 7.86, 17.677], [6.816, 0.445, 16.238], [6.695, 1.366, 17.39], [4.821, 7.136, 14.703], [5.331, 6.46, 19.131], [3.52, 9.059, 16.615], [2.815, 8.109, 13.575], [2.986, 4.608, 20.862], [1.68, 2.929, 16.516], [8.275, 0.972, 20.414], [9.413, 6.188, 16.936], [6.258, 7.144, 18.631], [0.241, 8.122, 21.457], [2.521, 9.109, 12.674], [2.092, 9.977, 20.11], [1.794, 0.663, 20.792], [8.137, 0.958, 14.187], [9.248, 0.346, 14.751], [3.479, 1.7, 14.611], [4.756, 9.205, 16.09], [4.052, 7.513, 13.618]]}, "run_times": ["melt and quench of 2 cells with the learned potential PET-MAD, 64 runs (174 atoms): 2,327 to 4,877 s each on 4 vCPUs (AMD EPYC, Intel Xeon).", "r²SCAN relaxation, 128 runs (174 atoms): 106 to 581 s each on 16 vCPUs (AMD EPYC, Intel Xeon).", "HSE06 single point, 4 runs (174 atoms): 406 to 969 s each on 16 vCPUs (AMD EPYC, Intel Xeon)."]}